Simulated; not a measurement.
{"formula": "ErVO3", "space_group": "Pnma", "property": "orbital make-up of the electronic states", "method": {"name": "r²SCAN+U (U = 1 eV on V), with Löwdin's projections of the states", "program": "our DFT code", "known_error": "In our tests on eleven compounds of Cr to Ni, VASP's U, which acts on other orbitals than our DFT code's, gave the d states 1 to 9 points more of the valence edge, in one made the lowest empty state another band's, and moved the d states' centre up by up to 0.4 eV and the anion's p down by up to 0.6 in the five where those were compared, while another choice of orbitals often changes a share by 10 to 60% of itself."}, "notes": ["Our DFT code projects the states on free atoms' orbitals, made orthogonal by Löwdin's method, and our own script averages over energy, so counts and shares are approximate.", "A shell's centre is the mean energy of the middle 80% of its filled states, over all its element's atoms, and its marks are the means around their 10% and 90% points. Its count includes its share of the bonds, so a formally empty shell has one too.", "What a shell has below the lowest energy that is counted, as in the 2s bands of N, O and F, is left out, so its count can be short.", "Energies are from the valence-band top, and states are counted down to −12 eV. A shell may have gaps between its marks, so its centre is a mean and needn't be a level. Weight in a distant band can pull a mark far out, and the centre too.", "The U lowers the filled states of the shell that it acts on and raises the empty ones, so these figures depend on its size.", "The shares of the highest filled and the lowest empty state are means over any states that are degenerate with them. Those within 0.3 eV can differ, since a flatter band nearby can outweigh that state.", "The rest of the states lies in shells that aren't named, such as most elements' outer s, or in no orbital, as between the atoms. Most metals' empty p shells aren't projected on, so their neighbours' counts and shares take in part of that weight.", "The d shell of Er is wide enough to take in part of the neighbours' states, so its weight in the filled states can be too high.", "The remaining notes are on the crystal's structure and ground state.", "Er is calculated as trivalent, with its 4f electrons held in the core, so their moment and levels are left out. Its PAW file is pslibrary's, regenerated with an added f projector that was set by agreement with VASP.", "In our tests on oxides, the gap in r²SCAN with a U missed measured ones by 0.5 eV on average, and was about as often too wide as too narrow.", "r²SCAN+U can choose the wrong magnetic order, or give one to a crystal that really has none."], "caution": "The crystal's structure or ground state is in some doubt; see the notes after the results.", "structure": {"cell": {"a": 5.658, "b": 7.486, "c": 5.219}, "sites": [["Er", "4c", 0.0738, 0.25, 0.4789], ["V", "4a", 0, 0, 0], ["O", "4c", 0.4525, 0.25, 0.6207], ["O", "8d", 0.1874, 0.5595, 0.6925]], "relaxed_in": "r²SCAN+U (U = 1 eV on V)", "starting_structure": "a calculated one from the Materials Project"}, "values": {"filled_shells": {"Er 5d": {"electrons_per_atom": 1.2, "centre_eV": -5.0, "lower_mark_eV": -6.4, "upper_mark_eV": -3.2}, "V 3d": {"electrons_per_atom": 3.1, "centre_eV": -2.64, "lower_mark_eV": -6.0, "upper_mark_eV": -0.2}, "O 2p": {"electrons_per_atom": 5.0, "centre_eV": -4.43, "lower_mark_eV": -6.2, "upper_mark_eV": -2.9}}, "shares_within_0.3_eV_of_the_valence_band_top_percent": {"V 3d": 76, "O 2p": 20, "Er 5d": 2, "the rest": 2}, "shares_within_0.3_eV_of_the_conduction_band_bottom_percent": {"V 3d": 82, "O 2p": 14, "Er 5d": 2, "the rest": 1}, "shares_of_the_highest_filled_state_percent": {"V 3d": 77, "O 2p": 20, "Er 5d": 2, "the rest": 2}, "shares_of_the_lowest_empty_state_percent": {"V 3d": 84, "O 2p": 12, "Er 5d": 3, "the rest": 1}, "other_spins_edge_below_the_valence_band_top_eV": 2.4, "other_spins_edge_above_the_conduction_band_bottom_eV": 0.96, "top_and_bottom_have_opposite_spins": false}, "ground_state": {"method": "r²SCAN+U", "program": "our DFT code", "energy_above_hull_meV_per_atom": 0, "magnetic_order_without_4f_moments": "ferromagnetic", "kind_of_order_is_decided_in_this_method": false}, "notes_on_the_results": {"notes": ["The remaining notes are on the crystal's structure and ground state.", "The magnetic order is undecided, since the lowest states are too close to rank with confidence.", "The gap depends on the order: in r²SCAN+U, though on other k-points, another state, with opposed spins and no net moment, has a gap that is about 0.3 eV wider.", "The electrons with a U may settle in several states, and this is the lowest that a search found in this cell."]}, "run_times": {"this_property": ["Our DFT code, r²SCAN+U single point with density of states (20 atoms, 120 k-points, 880-point k-mesh for the density of states, spin-polarised): 3.3 min on 16 vCPUs (Intel Xeon)."]}}